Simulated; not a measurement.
{"formula": "K2PdSe10", "space_group": "Pbam", "property": "the gap and the moments in a hybrid functional", "method": {"name": "a hybrid functional, starting from the crystal as relaxed in r²SCAN+rVV10", "program": "dft", "settings": {"hybrid": "B3LYP"}, "run_in": "B3LYP", "as_run": ["The DFT code calculated the crystal as relaxed in r²SCAN+rVV10, with no atom moved, in B3LYP, which has 20% exact exchange at every range, with parameters fitted to molecules."], "in_general": "Bands and any moments are made self-consistent in the hybrid from the ground state's magnetic order, with atoms held and without spin–orbit coupling. The less a crystal screens, the more exact exchange it needs. In our tests against 125 nonmagnetic solids' measured gaps, HSE06 was mostly nearer where PBE0 gave under 5 eV, which averaged 0.5 too wide. PBE0 was nearer above. Beyond 6.5 eV both fell short. The DFT code gives the levels and the moments, and our own scripts find the band edges among them."}, "notes": ["The DFT code calculated the crystal as relaxed in r²SCAN+rVV10, with no atom moved, in B3LYP, which has 20% exact exchange at every range, with parameters fitted to molecules."], "values": {"band_gap_by_B3LYP_in_eV": 1.99}, "structure": {"cell": {"a": 8.32, "b": 16.477, "c": 10.994}, "sites": [["K", "4g", 0.2234, 0.1222, 0], ["K", "4h", 0.2428, 0.387, 0.5], ["Pd", "4e", 0, 0, 0.2513], ["Se", "4g", 0.1443, 0.409, 0], ["Se", "4h", 0.1758, 0.1779, 0.5], ["Se", "8i", 0.0337, 0.8535, 0.2315], ["Se", "8i", 0.1539, 0.6516, 0.3318], ["Se", "8i", 0.2011, 0.3238, 0.1673], ["Se", "8i", 0.2085, 0.5167, 0.2701]], "relaxed_in": "r²SCAN+rVV10", "starting_structure": "a measured one from the Crystallography Open Database"}, "notes_on_the_results": {"notes": ["Band gap (B3LYP): 1.99 eV, direct, at Γ. r²SCAN+rVV10's own gap is 1.00 eV, and direct."]}, "run_times": {"this_calculation": ["B3LYP single point with band energies (52 atoms, 4 k-points, bands at 2 k-points): 1.8 min on 32 vCPUs (Intel Xeon)."]}}